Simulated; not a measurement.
{"formula": "Zn3BeO4", "space_group": "I-42m", "property": "lattice thermal conductivity", "of": {"temperature_K": 300}, "method": {"name": "the phonons' Boltzmann equation with three-phonon, four-phonon and isotope scattering, and wave-like tunnelling between branches, on forces from r²SCAN", "program": "The DFT code, phono3py 4.13 and FourPhonon 1.3, with our own scripts for the force constants", "known_error": "In our test of r²SCAN near 300 K on 44 crystals that are bonded in three dimensions, it lay typically 13% above single crystals' measured values and 50% above polycrystals', and one in ten was off by a factor of 2."}, "notes": ["Zn and Be are ordered here on sites with like surroundings, over which a real sample may mix them at random. The conductivity is the ordered model's. Scattering by disorder is left out, so the disordered alloy's may be several times lower, above all where it mixes unlike masses.", "The conductivity is a mean over directions, for the perfect lattice as it is at 0 K, whether or not that survives to this temperature.", "The force constants were fitted to the forces in 140 randomly displaced supercells, with Born charges found by perturbation theory with r²SCAN.", "The strongest bonds set the cubic forces' share, which says little of a loosely held atom.", "The carriers' medians are weighted by the heat that each mode carries, and that of the free path needn't be the product of the other two. These medians follow whichever modes still carry the heat, so more scattering can raise them.", "Branches are counted from the lowest at each wavevector.", "The phonons' mesh has 1,210 wavevectors, and a listed mode's share of the heat is that of all its equivalent wavevectors together. The modes nearest Γ also stand for the longer waves that the mesh misses, so their shares, and those of the lowest frequencies, depend on the mesh.", "Tunnelling between branches is in the conductivity, and is left out of the shares of the heat and of the medians.", "The grains' walls are taken to scatter every phonon. The values by axis within one grain have the bulk crystal's tunnelling.", "An element's sites are numbered in the order in which the structure lists them.", "Wavevectors q are in the reciprocal axes of the conventional cell.", "The remaining notes are on the crystal's structure and ground state.", "The gap of an oxide of Zn, Cd, In or tetravalent Sn in r²SCAN is often half the real one."], "caution": "The crystal's structure or ground state is in some doubt; see the notes after the results.", "values": {"conductivity_W_per_m_K": 23, "conductivity_by_axis_W_per_m_K": {"a": 24, "b": 24, "c": 22}, "isotopically_pure_conductivity_W_per_m_K": 25, "conductivity_in_100_nm_grains_W_per_m_K": 11, "conductivity_by_axis_within_one_100_nm_grain_W_per_m_K": {"a": 11, "b": 11, "c": 9.4}, "frequency_below_which_heat_is_carried_in_100_nm_grains_cm-1": {"50%": 95, "90%": 183}, "percent_of_heat_by_the_lowest_three_branches_in_100_nm_grains": 72, "lattice_thermal_diffusivity_mm2_per_s": 7.8, "isochoric_heat_capacity_MJ_per_m3_K": 2.95, "heat_carriers": {"median_free_path_nm": 120, "median_speed_km_per_s": 3.5, "median_lifetime_ps": 25, "percent_of_heat_capacity_that_carries_half_the_heat": 0.71}, "frequency_below_which_heat_is_carried_cm-1": {"50%": 70, "90%": 148}, "percent_of_heat_by_frequency_cm-1": {"0 to 40": 18, "40 to 60": 22, "60 to 80": 18, "80 to 100": 17, "100 to 120": 9, "120 to 140": 5, "140 to 160": 4, "160 to 180": 2, "over 180": 5}, "percent_of_heat_by_branch": {"1": 28, "2": 29, "3": 29, "4": 2, "5": 4, "6": 3, "7 to 24": 5}, "modes_that_carry_the_most_heat": [{"branch": 3, "at": "q = (1/11, 0, 0)", "equivalent_wavevectors": 4, "frequency_cm-1": 44, "speed_km_per_s": 6.2, "lifetime_ps": 120, "percent_of_heat": 5.9}, {"branch": 2, "at": "q = (1/11, 0, 0)", "equivalent_wavevectors": 4, "frequency_cm-1": 28, "speed_km_per_s": 3.9, "lifetime_ps": 290, "percent_of_heat": 5.7}, {"branch": 3, "at": "q = (1/11, 0, 1/5)", "equivalent_wavevectors": 8, "frequency_cm-1": 70, "speed_km_per_s": 6.4, "lifetime_ps": 53, "percent_of_heat": 5.1}, {"branch": 1, "at": "q = (1/11, 0, 0)", "equivalent_wavevectors": 4, "frequency_cm-1": 23, "speed_km_per_s": 3.5, "lifetime_ps": 230, "percent_of_heat": 3.5}, {"branch": 3, "at": "q = (0, 0, 1/5)", "equivalent_wavevectors": 2, "frequency_cm-1": 47, "speed_km_per_s": 6.0, "lifetime_ps": 120, "percent_of_heat": 3.3}, {"branch": 3, "at": "q = (1/11, 1/11, 0)", "equivalent_wavevectors": 4, "frequency_cm-1": 65, "speed_km_per_s": 6.4, "lifetime_ps": 61, "percent_of_heat": 2.8}, {"branch": 3, "at": "q = (1/11, 1/11, 1/5)", "equivalent_wavevectors": 8, "frequency_cm-1": 91, "speed_km_per_s": 6.6, "lifetime_ps": 23, "percent_of_heat": 2.1}, {"branch": 2, "at": "q = (0, 0, 1/5)", "equivalent_wavevectors": 2, "frequency_cm-1": 29, "speed_km_per_s": 3.7, "lifetime_ps": 180, "percent_of_heat": 1.9}], "heat_capacity_weighted_anharmonic_linewidth_percent_of_frequency": 0.9, "cubic_forces_at_classical_thermal_displacements_percent_of_harmonic": 19, "four_phonon_percent_of_heat_carrying_phonons_scattering": 6, "tunnelling_percent_of_conductivity": 1}, "structure": {"cell": {"a": 4.375, "c": 8.617}, "sites": [["Zn", "2a", 0, 0, 0], ["Zn", "4d", 0, 0.5, 0.25], ["Be", "2b", 0, 0, 0.5], ["O", "8i", 0.2196, 0.2196, 0.3884]], "relaxed_in": "r²SCAN", "starting_structure": "a calculated one from the Materials Project"}, "ground_state": {"method": "r²SCAN", "program": "dft", "energy_above_hull_meV_per_atom": 39, "magnetic_order": "none"}, "notes_on_the_results": {"notes": ["The conductivity would be 7% higher without four-phonon scattering, and unchanged in the relaxation-time approximation.", "Our own correction for the longest sound waves, which phono3py's mesh samples poorly, gives 15% of the conductivity.", "By the fitted force constants, the lowest optical mode at Γ is 145 cm⁻¹, moving the atoms mostly perpendicular to c, with 89% of its kinetic energy on Zn (49% on Zn1 and 39% on Zn2) and 11% on O; and the lowest mode of the waves that double the cell, at q = (1/2, 1/2, 0), is 87 cm⁻¹, with 85% of its kinetic energy on Zn (44% on Zn2 and 41% on Zn1) and 15% on O.", "A separate calculation of its harmonic spectrum, by frozen waves, found no imaginary mode at its own wavevectors.", "The remaining notes are on the crystal's structure and ground state.", "Another structure of this formula, one from Alexandria in space group Pmn2_1, lies 16 meV per atom below the crystal."]}, "run_times": {"this_property": ["Drawing of randomly displaced supercells: 2 s on 4 vCPUs (AMD EPYC).", "r²SCAN single point, 144 runs: from 4 s (24 atoms, 9 k-points) to 25 s (40 atoms, 9 k-points) on 4 vCPUs, summing to 26 min.", "r²SCAN DFPT permittivity and Born charges with their ground state (8 atoms, 200 k-points, further k-points of its own for the field's response): 19 s on 4 vCPUs (Intel Xeon 6975P-C).", "phono3py and FourPhonon, phonon Boltzmann transport with three-phonon scattering and randomly sampled four-phonon processes, after a fit of force constants to given forces (8 atoms, 1,210 three-phonon q-points): 3.2 min on 16 vCPUs (AMD EPYC).", "Together these used 2.6 vCPU-hours."]}}